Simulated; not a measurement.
{"formula": "La3Cu2Sn2", "space_group": "Immm", "property": "relaxed structure and formation energy", "method": {"name": "r²SCAN", "program": "dft", "known_error": "On alloys and other crystals with few anions or none in our tests, it missed measured formation enthalpies by 0.05 eV per atom and volumes by 1.5% on average. Its competing phases and elements may have used any of our builds. Put on one zero, their energies agreed within 0.13 meV per atom in nine of ten, but about one magnetic run in fifty ended in another state."}, "notes": ["A learned potential took the relaxation's first steps, and DFT finished it. No distortion of lower symmetry was looked for, except any that an order of spins or orbitals brings, so the crystal may be unstable against one.", "The values with spin–orbit coupling rest on a further run, with no atom moved and the spins started along c. All the others leave it out.", "The hull is built from a list of measured and predicted phases of these elements, in the same method. Most of those were relaxed by a learned potential and then loosely by DFT, which in a few left the potential's cell as it was.", "In our tests the cohesive energies of 22 transition metals missed by 0.4 eV per atom on average, and a compound carries its elements' errors in proportion.", "The states at the Fermi level are averaged over about 0.1 eV.", "A label such as La1 counts that element's sites, in the structure's order.", "The formation energy is relative to double hcp La, fcc Cu and grey Sn.", "Our list of phases has no other structure of this formula, so none was compared.", "r²SCAN puts grey tin, the reference for Sn, about 0.1 eV per atom too far below white tin, the metal (against the real difference in Mehl et al., arXiv:2010.07168). So a metal's formation energy can be about 0.1 eV too high for each Sn atom, as our fit to measured intermetallics also finds, with a wide scatter. That changes its energy above the hull only where elemental Sn is a competing phase."], "caution": "Some of these results are doubtful; see the notes after them.", "values": {"formation_energy_eV_per_atom": -0.604, "energy_above_hull_meV_per_atom": 58, "cohesive_energy_eV_per_atom": 4.33, "band_gap_eV": 0.0, "states_at_fermi_level_per_eV_per_atom": 0.57, "unenhanced_sommerfeld_coefficient_mJ_per_K2_per_mol_of_atoms": 1.35, "density_g_per_cm3": 6.71, "volume_Å3_per_atom": 27.6, "magnetic_order": "ferromagnetic", "kind_of_order_is_decided_in_this_method": false, "net_moment_μB_per_formula_unit": 0.8, "formation_energy_with_spin_orbit_eV_per_atom": -0.607, "band_gap_with_spin_orbit_eV": 0.0, "states_at_fermi_level_with_spin_orbit_per_eV_per_atom": 0.58, "dimensions_of_bonding": 3, "is_polar": false, "nearest_neighbours_Å": {"Cu–Cu": 2.4, "Cu–Sn": 2.68, "La–Cu": 3.18}, "neighbours": {"La1": "8 Cu at 3.40 Å and 4 Sn at 3.45 Å", "La2": "2 Cu at 3.18 Å, 5 Sn (4 at 3.29 and 1 at 3.44 Å) and 6 La (4 at 4.12 and 2 at 4.14 Å)", "Cu": "1 Cu at 2.40 Å, 2 Sn at 2.68 Å and 6 La (2 at 3.18 and 4 at 3.40 Å)", "Sn": "2 Cu at 2.68 Å (116° apart) and 7 La (4 at 3.29, 1 at 3.44 and 2 at 3.45 Å)"}, "lowest_mixture_of_other_formulas": [{"formula": "La4Sn3", "space_group": "I-43d", "share_of_atoms": 0.625, "formation_energy_eV_per_atom": -0.931, "structure_is_by_analogy": true}, {"formula": "LaCu5", "space_group": "P6/mmm", "share_of_atoms": 0.321, "formation_energy_eV_per_atom": -0.137, "structure_is_from": "the Materials Project"}, {"formula": "LaCuSn", "space_group": "P6_3/mmc", "share_of_atoms": 0.054, "formation_energy_eV_per_atom": -0.668, "structure_is_from": "the Materials Project"}], "energy_above_that_mixture_meV_per_atom": 58}, "structure": {"cell": {"a": 4.463, "b": 4.538, "c": 19.081}, "sites": [["La", "2a", 0, 0, 0], ["La", "4j", 0.5, 0, 0.3185], ["Cu", "4i", 0, 0, 0.4371], ["Sn", "4j", 0.5, 0, 0.1379]], "relaxed_in": "r²SCAN", "before_relaxation": {"source": "a calculated one from the Alexandria database", "space_group": "Immm", "cell": {"a": 4.436, "b": 4.568, "c": 19.158}, "sites": [["La", "2a", 0, 0, 0], ["La", "4j", 0.5, 0, 0.3186], ["Cu", "4i", 0, 0, 0.4367], ["Sn", "4j", 0.5, 0, 0.1394]]}}, "notes_on_the_results": {"notes": ["A rougher run with slight opposed spins ended close enough in energy to parallel spins that those may not be the lowest, so the kind of order isn't decided.", "The relaxed crystal is itself among the listed phases, one from Alexandria.", "DFT often gives a metal weak moments that the real one lacks, so this one's may not be real."]}, "run_times": {"relaxation_and_ground_state": ["The learned potential PET-MAD, first guess at the structure, which DFT may not use (7 atoms): 16 s on 4 vCPUs (AMD EPYC).", "r²SCAN single point, 14 runs: from 12 s (7 atoms, 160 k-points, spin-polarised, light settings) to 2.1 min (14 atoms, 100 k-points, spin-polarised, light settings) on 4 vCPUs, summing to 9.0 min.", "r²SCAN relaxation, 2 runs (7 atoms, 200 k-points, 6 steps): 34 s and 74 s (spin-polarised) on 4 vCPUs (Intel Xeon 6975P-C).", "r²SCAN single point with band energies (7 atoms, 512 k-points, bands at 220 k-points, spin-polarised): 1.9 min on 4 vCPUs (Intel Xeon 6975P-C).", "r²SCAN single point with density of states (7 atoms, 147 k-points, 1,176-point k-mesh for the density of states, spin-polarised): 48 s on 4 vCPUs (Intel Xeon 6975P-C).", "r²SCAN+SOC single point with density of states (7 atoms, 147 k-points, 1,176-point k-mesh for the density of states): 15 s on one H100 GPU.", "Together these used 55 vCPU-minutes and 15 s of an H100."]}}